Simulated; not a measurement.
{"material": "amorphous SiO₂/largely crystalline HfO₂ with an oxide layer of 50% Li and 50% Ti", "family": "dipole layers between amorphous silica and largely crystalline hafnia", "design": {"dopant": "Li", "codopant": "Ti", "share": 50}, "added_cations_1e14_per_cm2": {"Li": 3.63, "Ti": 3.63}, "method": "Learned potentials made this structure. NEP89 quenched the two films, and PET-MAD relaxed them, and then, with every mass set to 25 u, melted the middle of the stack at 5000 K, held it at 3200 K for 4.5 ps, cooled it to 1400 K in 9 ps and then to 100 K, and relaxed it. r²SCAN at 500 eV (PAW, Γ point, dipole correction) then relaxed it for up to 12 steps, towards 0.12 eV/Å. Atoms tagged 0 stayed where the potentials put them, and those tagged 2 moved as one body. The undoped stacks' and crystalline oxides' values were calculated beforehand in the DFT code, with the same PAW files. A threshold shift is the vacuum step of a blank, which is the same stack with a layer of HfO₂, less this stack's.", "check_against_measurements": "This method missed its check: for six elements, differences between mean shifts were 0.32 V off, where 0.25 was allowed and predicting no change gives 0.44. That supports a large change's direction, and not its size. The other quantities are unchecked. No measured shift was compared for Li. Measured with Ti alone, in other stacks: about +0.25 V for 1 nm of its oxide (Maeng et al., Applied Physics Letters 96, 082905, 2010).", "limits": "There is no silicon channel, gate metal or fixed charge, and the layer was put at the interface by hand. The potentials have no explicit long-range electrostatics. PET-MAD's energies favour large dipoles more than r²SCAN's do, so it probably exaggerates differences between layers. The slab's free faces can set its gap. The melt's height is fixed by an assumed volume for each oxide, which the added thickness mostly repeats.", "note": "This is one small glass. Its step scatters from glass to glass by 0.6 to 1.2 V, depending on the layer, so only the mean of many is a prediction. A state's shares are as the DFT code divides it among the atoms, and another division would give other shares.", "zero_of_the_shifts": "The blank only adds HfO₂ to HfO₂, which should shift nothing, yet its vacuum step lies 0.26 ± 0.05 V from that of the stack with no layer, for an unknown cause. So the zero of these shifts is unsure by about that much, and those from the blank were mostly more negative than the measured ones.", "threshold_shift_of_all_cells_V": {"mean": -0.652, "standard_error": 0.075, "cells": 128, "mean_from_the_stack_with_no_layer": -0.387}, "r2SCAN": {"vacuum_step_hafnia_less_silica_eV": 0.117, "slab_gap_eV": 2.9, "highest_filled_state_shares": {"O": 0.91, "Si": 0.0, "Hf": 0.05, "Ti": 0.0, "Li": 0.03}, "lowest_empty_state_shares": {"O": 0.2, "Si": 0.01, "Hf": 0.01, "Ti": 0.77, "Li": 0.01}, "threshold_shift_V": -1.971, "largest_force_left_eV_per_angstrom": 0.11, "dopants": {"Li": {"effective_coordination_number": 2.95, "oxygen_bond_angstrom": 1.952, "share_of_its_oxygens_on_Si": 0.42, "share_of_its_oxygens_on_Hf": 0.58}, "Ti": {"effective_coordination_number": 4.54, "oxygen_bond_angstrom": 1.888, "share_of_its_oxygens_on_Si": 0.47, "share_of_its_oxygens_on_Hf": 0.47}}, "Si_O_Si_bridges": 43, "oxygens_on_one_Si": 10, "O_O_bonds": 0}, "structure_from_the_learned_potentials": {"cell_angstrom": [10.5, 10.5, 28.0], "elements": "O O O O O O O O O O Si O O Si O Si O Si Si Si O O Si O Si Si O O O O O O O O O Si Si Si Si O O O O Si Si Si Si O O O O O O Si O Si Si Si O Si Si O O O Si O O O O O O O Hf O O Hf O O O Hf Hf O Hf O Hf Hf Hf Hf O Hf O O Hf O O O Hf Hf Hf O O O O O O O O O O O O Hf Hf O Hf Hf O O O Hf O O Hf O O O O O Hf O O O O O O Hf O O Hf O O O O Hf O Ti Ti Li Li Ti O O O O Ti O O O Li Li O O", "tags": "000000101001100110010111001110000001011111110011010100101011101010111111111211222211112211212122112222211112221211221211111121212122122122112222111111111111111111", "positions_angstrom": [[5.554, 1.892, 6.138], [6.562, 4.452, 5.63], [10.26, 9.547, 7.575], [0.335, 1.472, 8.694], [4.855, 10.169, 7.502], [3.696, 0.195, 5.162], [9.28, 3.928, 12.061], [0.95, 10.071, 5.248], [10.494, 8.708, 12.689], [6.982, 8.707, 7.603], [5.445, 3.518, 6.432], [2.297, 7.715, 12.501], [3.726, 1.55, 11.856], [2.313, 3.588, 6.066], [0.058, 5.784, 7.841], [4.291, 6.329, 9.318], [6.739, 4.199, 17.082], [0.138, 5.9, 6.226], [1.889, 1.726, 8.298], [2.644, 7.926, 10.943], [4.656, 7.613, 8.408], [2.896, 5.61, 8.758], [0.848, 7.4, 13.159], [7.683, 4.118, 10.096], [2.177, 0.62, 5.622], [10.296, 10.442, 8.904], [1.299, 3.391, 12.432], [9.464, 0.558, 12.631], [3.944, 3.711, 13.348], [8.821, 9.131, 5.545], [3.919, 3.954, 5.974], [5.776, 3.847, 8.022], [0.394, 7.495, 5.877], [2.238, 0.575, 7.23], [6.264, 9.827, 5.362], [6.555, 8.942, 14.566], [7.304, 8.705, 5.99], [2.8, 0.563, 11.027], [1.254, 5.876, 9.125], [7.464, 5.923, 12.133], [8.62, 0.104, 9.165], [6.666, 3.514, 12.705], [3.965, 6.991, 10.768], [0.341, 4.512, 11.816], [7.601, 5.665, 6.072], [6.919, 4.729, 8.826], [7.48, 10.244, 10.235], [3.062, 9.48, 10.663], [7.612, 5.646, 7.694], [5.734, 5.646, 9.604], [9.173, 5.46, 5.626], [7.99, 9.233, 11.466], [2.057, 3.175, 7.613], [10.387, 9.056, 6.033], [0.226, 9.819, 10.324], [5.102, 0.3, 6.018], [5.492, 3.787, 13.904], [5.566, 8.991, 8.368], [0.672, 4.819, 10.219], [7.9, 0.048, 12.508], [7.712, 4.355, 11.749], [7.103, 7.134, 5.535], [7.157, 10.324, 13.897], [1.957, 2.213, 5.199], [0.146, 10.125, 11.944], [1.336, 4.87, 5.716], [6.062, 9.568, 9.791], [1.315, 4.717, 15.219], [1.495, 0.518, 12.08], [1.477, 7.339, 9.906], [2.696, 1.375, 9.624], [5.394, 9.08, 15.626], [4.997, 3.106, 17.207], [8.734, 2.345, 15.306], [8.417, 7.003, 19.078], [1.358, 7.237, 21.306], [5.828, 5.345, 14.355], [3.445, 0.74, 14.172], [8.358, 5.871, 22.782], [10.108, 4.572, 22.411], [4.86, 1.988, 21.309], [4.86, 5.868, 22.778], [10.148, 5.548, 18.708], [8.39, 1.428, 19.073], [1.426, 3.344, 16.736], [8.286, 8.027, 17.288], [6.606, 9.821, 22.408], [6.611, 4.575, 22.409], [8.456, 4.413, 18.906], [6.467, 0.515, 18.76], [6.606, 8.348, 21.016], [4.878, 4.498, 18.803], [1.357, 1.986, 21.31], [1.33, 6.981, 19.12], [1.357, 8.677, 22.831], [8.356, 0.619, 22.785], [4.886, 8.339, 17.487], [10.302, 0.556, 18.738], [10.106, 9.822, 22.409], [3.109, 3.098, 21.024], [10.108, 3.098, 21.023], [8.355, 8.678, 22.828], [4.861, 3.428, 22.835], [1.526, 2.08, 14.991], [3.178, 9.672, 16.993], [4.78, 7.027, 19.16], [9.968, 4.41, 16.856], [4.854, 0.619, 22.781], [10.108, 8.348, 21.019], [3.108, 8.349, 21.019], [3.048, 1.773, 17.068], [8.357, 7.236, 21.304], [3.12, 5.676, 18.612], [1.442, 9.722, 18.806], [4.857, 7.237, 21.304], [3.109, 4.572, 22.411], [1.448, 1.698, 19.276], [1.359, 5.867, 22.779], [7.829, 8.047, 15.188], [6.663, 5.499, 18.672], [10.188, 6.91, 17.011], [3.306, 4.355, 16.866], [1.322, 8.502, 17.228], [3.074, 7.12, 17.094], [8.359, 3.429, 22.835], [9.734, 9.41, 17.647], [10.105, 5.819, 20.823], [1.391, 4.459, 18.563], [8.358, 1.986, 21.31], [4.804, 1.814, 19.106], [1.357, 3.426, 22.838], [3.1, 0.57, 20.824], [10.378, 1.897, 17.275], [3.108, 5.821, 20.824], [10.104, 0.57, 20.825], [3.101, 0.485, 18.72], [4.858, 8.676, 22.832], [6.605, 0.57, 20.824], [8.356, 2.869, 17.095], [4.765, 9.771, 18.928], [1.355, 0.618, 22.783], [6.61, 5.82, 20.821], [6.611, 3.099, 21.021], [3.106, 9.824, 22.409], [8.772, 5.562, 14.571], [7.234, 6.389, 13.98], [2.747, 2.336, 13.274], [10.171, 1.021, 15.53], [2.996, 5.68, 15.515], [2.52, 0.518, 15.625], [6.484, 6.9, 17.213], [0.838, 7.258, 14.751], [6.218, 7.917, 13.345], [1.032, 9.916, 15.735], [10.342, 5.72, 15.475], [0.327, 5.984, 12.534], [6.583, 1.686, 17.206], [7.2, 0.962, 11.324], [6.294, 7.457, 11.542], [9.319, 2.709, 13.656], [5.39, 2.894, 15.211], [6.953, 9.348, 17.835]]}, "structure_after_r2SCAN": {"cell_angstrom": [10.5, 10.5, 28.0], "elements": "O O O O O O O O O O Si O O Si O Si O Si Si Si O O Si O Si Si O O O O O O O O O Si Si Si Si O O O O Si Si Si Si O O O O O O Si O Si Si Si O Si Si O O O Si O O O O O O O Hf O O Hf O O O Hf Hf O Hf O Hf Hf Hf Hf O Hf O O Hf O O O Hf Hf Hf O O O O O O O O O O O O Hf Hf O Hf Hf O O O Hf O O Hf O O O O O Hf O O O O O O Hf O O Hf O O O O Hf O Ti Ti Li Li Ti O O O O Ti O O O Li Li O O", "tags": "000000101001100110010111001110000001011111110011010100101011101010111111111211222211112211212122112222211112221211221211111121212122122122112222111111111111111111", "positions_angstrom": [[5.554, 1.892, 6.138], [6.562, 4.452, 5.63], [10.26, 9.547, 7.575], [0.335, 1.472, 8.694], [4.855, 10.169, 7.502], [3.696, 0.195, 5.162], [9.644, 3.875, 11.917], [0.95, 10.071, 5.248], [10.48, 8.681, 12.644], [6.982, 8.707, 7.603], [5.445, 3.518, 6.432], [2.344, 8.033, 12.304], [3.932, 1.478, 11.739], [2.313, 3.588, 6.066], [0.058, 5.784, 7.841], [4.323, 6.301, 9.296], [7.448, 4.291, 17.052], [0.138, 5.9, 6.226], [1.889, 1.726, 8.298], [2.703, 7.997, 10.746], [4.656, 7.613, 8.408], [2.966, 5.611, 8.628], [1.02, 7.462, 13.032], [7.814, 4.155, 10.035], [2.177, 0.62, 5.622], [10.296, 10.442, 8.904], [1.684, 3.418, 12.391], [9.647, 0.622, 12.452], [4.467, 3.689, 13.288], [8.821, 9.131, 5.545], [3.919, 3.954, 5.974], [5.776, 3.847, 8.022], [0.394, 7.495, 5.877], [2.238, 0.575, 7.23], [6.264, 9.827, 5.362], [7.106, 8.937, 14.569], [7.304, 8.705, 5.99], [2.936, 0.542, 10.941], [1.342, 5.88, 9.038], [7.947, 5.919, 12.099], [8.633, 0.141, 9.126], [7.118, 3.494, 12.662], [3.909, 6.92, 10.725], [0.694, 4.494, 11.747], [7.601, 5.665, 6.072], [6.919, 4.729, 8.826], [7.494, 10.292, 10.194], [3.203, 9.511, 10.372], [7.612, 5.646, 7.694], [5.771, 5.64, 9.612], [9.173, 5.46, 5.626], [8.076, 9.278, 11.388], [2.057, 3.175, 7.613], [10.387, 9.056, 6.033], [0.284, 9.772, 10.269], [5.102, 0.3, 6.018], [5.997, 3.786, 13.882], [5.566, 8.991, 8.368], [0.911, 4.781, 10.137], [8.084, 0.11, 12.427], [8.089, 4.356, 11.667], [7.103, 7.134, 5.535], [7.512, 10.372, 13.879], [1.957, 2.213, 5.199], [0.287, 10.076, 11.882], [1.336, 4.87, 5.716], [6.088, 9.61, 9.766], [2.015, 4.895, 15.26], [1.683, 0.377, 12.026], [1.524, 7.376, 9.741], [2.714, 1.453, 9.617], [5.934, 9.068, 15.607], [5.706, 3.211, 17.204], [9.404, 2.39, 15.242], [9.128, 7.135, 19.039], [2.087, 7.387, 21.271], [6.358, 5.337, 14.323], [3.994, 0.792, 14.076], [9.086, 6.021, 22.747], [10.837, 4.722, 22.376], [5.589, 2.138, 21.274], [5.589, 6.018, 22.743], [10.818, 5.666, 18.686], [9.106, 1.555, 19.014], [2.131, 3.461, 16.737], [8.986, 8.147, 17.243], [7.335, 9.971, 22.373], [7.339, 4.725, 22.374], [9.156, 4.534, 18.916], [7.189, 0.631, 18.721], [7.335, 8.498, 20.981], [5.593, 4.62, 18.788], [2.086, 2.136, 21.275], [2.03, 7.149, 19.075], [2.085, 8.827, 22.796], [9.084, 0.769, 22.75], [5.583, 8.448, 17.51], [11.013, 0.69, 18.714], [10.834, 9.972, 22.374], [3.838, 3.248, 20.989], [10.837, 3.248, 20.988], [9.084, 8.828, 22.793], [5.59, 3.578, 22.8], [2.187, 2.191, 14.962], [3.849, 9.774, 17.028], [5.485, 7.145, 19.14], [10.623, 4.491, 16.84], [5.583, 0.769, 22.746], [10.837, 8.498, 20.984], [3.836, 8.499, 20.984], [3.721, 1.877, 17.027], [9.086, 7.386, 21.268], [3.842, 5.777, 18.591], [2.153, 9.868, 18.86], [5.586, 7.386, 21.269], [3.838, 4.722, 22.376], [2.166, 1.857, 19.224], [2.087, 6.017, 22.744], [8.435, 8.137, 15.156], [7.383, 5.604, 18.655], [10.873, 6.998, 16.982], [4.015, 4.458, 16.864], [2.022, 8.601, 17.343], [3.77, 7.216, 17.081], [9.087, 3.579, 22.8], [10.449, 9.498, 17.69], [10.834, 5.969, 20.788], [2.081, 4.611, 18.526], [9.087, 2.136, 21.276], [5.527, 1.948, 19.056], [2.086, 3.576, 22.803], [3.829, 0.72, 20.789], [11.085, 2.003, 17.222], [3.837, 5.971, 20.789], [10.832, 0.72, 20.79], [3.813, 0.624, 18.701], [5.586, 8.826, 22.797], [7.334, 0.72, 20.789], [9.056, 2.935, 17.027], [5.492, 9.908, 18.912], [2.084, 0.768, 22.748], [7.338, 5.97, 20.786], [7.339, 3.249, 20.986], [3.835, 9.974, 22.374], [9.338, 5.6, 14.565], [7.792, 6.37, 13.986], [3.223, 2.368, 13.25], [10.929, 1.183, 15.491], [3.71, 5.828, 15.557], [3.195, 0.575, 15.619], [7.197, 7.002, 17.204], [1.184, 7.345, 14.6], [6.775, 7.884, 13.375], [1.709, 10.027, 15.765], [10.959, 5.787, 15.455], [0.68, 5.993, 12.408], [7.278, 1.776, 17.15], [7.279, 1.0, 11.3], [7.031, 7.557, 11.579], [9.739, 2.583, 13.476], [5.96, 2.907, 15.192], [7.652, 9.481, 17.742]]}, "run_times": ["melt and quench of 2 cells with the learned potential PET-MAD, 64 runs (162 atoms): 2,114 to 5,623 s each on 4 vCPUs (AMD EPYC, Intel Xeon).", "r²SCAN relaxation, 128 runs (162 atoms): 72 to 1,006 s each on 16 vCPUs (AMD EPYC, Intel Xeon).", "HSE06 single point, 4 runs (162 atoms): 407 to 1,090 s each on 16 vCPUs (AMD EPYC, Intel Xeon)."]}